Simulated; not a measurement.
{"formula": "C6H8ClN3O2", "space_group": "P2_1/c", "property": "refractive index and optical absorption", "method": {"name": "r²SCAN+rVV10 by independent particles, moved to HSE06's gap, without excitons, local fields, phonons or spin–orbit coupling", "program": "dft", "known_error": "In our tests on three crystals of molecules or rare-gas atoms the refractive index was 6 to 9% too high, partly because their relaxed cells are denser than the measured ones."}, "notes": ["Local fields, which are strong in a molecule or a molecular ion, would lower the index most along its bonds, and can halve the birefringence, though they hardly changed a carbonate's.", "The onsets rest on HSE06's gap, which is too narrow in such crystals, and leave out excitons, which lower a real edge and so take back much of that error, or reverse it. In our two tests, that gap lay 0.3 and 0.4 eV above the measured edge of absorption.", "Coordinates of k are in the reciprocal axes of the conventional cell.", "The remaining notes are on the crystal's structure and ground state.", "In a crystal of molecules, the gap in r²SCAN+rVV10 was typically 35 to 45% narrower than by G₀W₀ in our tests."], "values": {"refractive_index_at_long_wavelengths": 1.79, "electronic_permittivity": 3.21, "refractive_index_at_589_nm": 1.86, "refractive_index_at_589_nm_by_polarisation": {"along c": 1.59, "along b": 1.87, "perpendicular to the bc plane": 2.1}, "birefringence_at_long_wavelengths": 0.394, "birefringence_at_589_nm": 0.509, "abbe_number": 12, "onset_of_direct_absorption_at_1_per_μm_eV": 3.45, "onset_above_band_gap_eV": 0.09, "onset_of_direct_absorption_at_10_per_μm_eV": 3.58, "direct_absorption_at_589_nm_per_μm": 0, "efficiency_of_an_ideal_solar_cell_0.5_μm_thick_by_direct_absorption_percent": 1.5}, "structure": {"cell": {"a": 11.888, "b": 10.669, "c": 6.019, "beta": 97.1}, "sites": [["C", "4e", 0.0591, 0.0827, 0.2555], ["C", "4e", 0.1324, 0.5297, 0.7704], ["C", "4e", 0.1846, 0.7222, 0.7942], ["C", "4e", 0.2812, 0.6507, 0.7881], ["C", "4e", 0.3134, 0.0848, 0.2418], ["C", "4e", 0.3503, 0.0913, 0.0107], ["H", "4e", 0.0264, 0.552, 0.2253], ["H", "4e", 0.0575, 0.1302, 0.0943], ["H", "4e", 0.0855, 0.1511, 0.3866], ["H", "4e", 0.1804, 0.677, 0.3059], ["H", "4e", 0.2607, 0.165, 0.2712], ["H", "4e", 0.389, 0.0856, 0.3646], ["H", "4e", 0.4015, 0.0115, 0.9739], ["H", "4e", 0.3968, 0.1775, 0.9919], ["O", "4e", 0.407, 0.6916, 0.3038], ["O", "4e", 0.4718, 0.6169, 0.8192], ["N", "4e", 0.0935, 0.6469, 0.7843], ["N", "4e", 0.2467, 0.5269, 0.7735], ["N", "4e", 0.3929, 0.6931, 0.8045], ["Cl", "4e", 0.2295, 0.0914, 0.7964]], "relaxed_in": "r²SCAN+rVV10", "starting_structure": "a measured one from the Crystallography Open Database"}, "ground_state": {"method": "r²SCAN+rVV10", "program": "dft", "energy_above_hull_meV_per_atom": 409, "magnetic_order": "none"}, "notes_on_the_results": {"notes": ["Every transition is moved up by 0.80 eV, which makes the least direct gap 3.38 eV, as in HSE06. The band gap in HSE06 is 3.36 eV, and without phonons nothing is absorbed between the two.", "The transition across r²SCAN+rVV10's least direct gap, at the zone-boundary point k = (0.5, 0, 0), is forbidden or nearly so: its Kane energy 2|p|²/m is under 0.01 eV. The first transition at that point whose mean Kane energy is 1 eV or more lies 0.21 eV higher.", "Some polarisation reaches 1 per μm at 3.43 eV, and at 3.62 eV all of them do, a spread of 0.19 eV. The first polarisation lies nearly perpendicular to the bc plane and the last along b, 90° apart.", "Up to 10 eV, the mean ε₂, smoothed by 0.1 eV, has 5 peaks, of which the lowest in energy and the most prominent are 4.8 at 3.7 eV, 1.3 at 4.8 eV, 2.5 at 5.5 eV and 2.0 at 7.8 eV.", "The remaining notes are on the crystal's structure and ground state.", "Its volume ends 9% smaller than in the measured structure from which it began. The calculation leaves out thermal and zero-point expansion."]}, "run_times": {"this_property": ["HSE06 single point with band energies (80 atoms, 12 k-points, bands at 7 k-points): 41 s on 32 vCPUs (Intel Xeon).", "r²SCAN+rVV10 single point with independent-particle optics (80 atoms, 24 k-points, 12-point k-mesh for the optics, 319 bands, k·p interpolation between the k-points): 60 s on 16 vCPUs (Intel Xeon).", "r²SCAN+rVV10 single point with independent-particle optics (80 atoms, 24 k-points, 1 k-point for the optics, 110 empty bands): 50 s on 16 vCPUs (Intel Xeon).", "Together these used 51 vCPU-minutes."]}}